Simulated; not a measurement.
{"formula": "HfCo2", "space_group": "Fd-3m", "property": "a structure, formation energy and energy above competing phases from up to four learned potentials", "method": {"name": "a look by learned potentials, starting from the crystal as relaxed in r²SCAN", "program": "UPET 0.3.1; MACE 0.3.16; ASE 3.30", "run_in": "the learned potential PET-OMATPES", "as_run": ["Learned potentials relaxed the crystal again, with its symmetry kept, so the structure and all values here come from their relaxations and not from DFT's. They give no moments and no gap. This is PET-OMATPES's structure."], "in_general": "Up to four learned potentials, and not DFT, relax the crystal, its elements and its likeliest competing phases: PET-MAD 1.6 and PET-OMATPES, which learned r²SCAN, and PET-OMat and MACE-MPA-0, which learned PBE. The first that suits it gives the values. None has dispersion or tells magnetic orders apart. For nine in ten dense, nonmagnetic crystals, volume was within 1% of r²SCAN's, and energy above competing phases within 25 meV per atom. ASE relaxes each structure, and our own scripts compare their energies. A gas is taken as a solid, with a fixed correction to r²SCAN's gas in the potentials that learned that functional.", "caveats": ["In our tests against r²SCAN, PET-OMATPES's formation energies were typically 0.1 eV too low for each Co (with a scatter of 0.1)."]}, "notes": ["potential | learned from | space group | volume (Å³ per atom) | formation energy (eV per atom) | height above the lowest mixture (meV per atom) | height above the formula's lowest other listed structure (meV per atom)", "In our tests against r²SCAN, PET-OMATPES's formation energies were typically 0.1 eV too low for each Co (with a scatter of 0.1).", "Fixed settings of the potentials' relaxations of a crystal and its competing phases, unless a run says otherwise: BFGS moves the atoms and the cell together, in steps of up to 0.15 Å, until the forces are under 0.003 eV/Å or ten energies in a row lie within 0.04 meV per atom. It stops after 300 steps, or fewer in a cell of over 20 atoms, and has then settled only if its energy moved by under 2 meV per atom in the last fifth of those steps."], "structure": {"origin_choice": 2, "cell": {"a": 6.89}, "sites": [["Hf", "8a", 0.125, 0.125, 0.125], ["Co", "16d", 0.5, 0.5, 0.5]], "relaxed_in": "r²SCAN", "starting_structure": "a measured one from the Crystallography Open Database"}, "values": {"volume_in_a_learned_potential_at_its_own_relaxed_structure_in_Å³_per_atom": 13.59, "formation_energy_in_a_learned_potential_at_its_own_relaxed_structures_in_eV_per_atom": -0.292, "energy_above_competing_phases_in_a_learned_potential_at_its_own_relaxed_structures_in_meV_per_atom": 28}, "notes_on_the_results": {"notes": ["Learned potentials relaxed the crystal again, with its symmetry kept, so the structure and all values here come from their relaxations and not from DFT's. They give no moments and no gap. This is PET-OMATPES's structure.", "Relaxed HfCo₂: space group Fd-3m, 6 atoms in the primitive cell, 13.59 Å³ per atom, 12.07 g/cm³", "{\"group\": \"Fd-3m\", \"origin\": 2, \"cell\": {\"a\": 6.883}, \"sites\": [[\"Hf\", \"8a\", 0.125, 0.125, 0.125], [\"Co\", \"16d\", 0.5, 0.5, 0.5]]}", "Neighbours: Hf has 12 Co at 2.85 Å and 4 Hf at 2.98 Å. Co has 6 Co at 2.43 Å and 6 Hf at 2.85 Å [icosahedron].", "PET-OMATPES | r²SCAN | Fd-3m | 13.59 | −0.292 | 28 | −7", "PET-OMat | PBE | Fd-3m | 13.46 | −0.375 | −57 | 0", "MACE-MPA-0 | PBE | Fd-3m | 13.58 | −0.370 | −59 | −8", "Each potential's energies are on its own scale. It relaxed the elements too, and the listed phases that were likeliest to compete: 4 compounds of other formulas and 2 other structures of this formula. In PET-OMATPES the energy above these competing phases is 28 meV per atom, which is the height above the mixture.", "PET-MAD is left out, since it learned from calculations without spin. Given the above, the following numbers count as no result, and can be far off. PET-MAD gave a volume of 13.03 Å³ per atom, a formation energy of −0.535 eV per atom, a height of −100 meV per atom above the lowest mixture and a height of −5 meV per atom above the formula's lowest other listed structure.", "In PET-OMATPES, PET-OMat and MACE-MPA-0, the lowest mixture is 57% Hf₆Co₂₃ (from the Materials Project, space group Fm-3m) and 43% HfCo (from the Materials Project, space group Pm-3m), by atoms. In PET-MAD, it is 60% Hf₂Co₇ (from the Materials Project, space group C2/m) and 40% HfCo (from the Materials Project, space group Pm-3m), by atoms. In each potential, the formula's lowest other listed structure is HfCo₂ (structure by analogy, space group P6_3/mmc).", "Relaxing the crystal took 3 steps in PET-OMATPES (from PET-OMat's result), 2 steps in PET-OMat and 2 steps in MACE-MPA-0."]}, "run_times": {"this_calculation": ["The learned potentials MACE-MPA-0, PET-MAD, PET-OMat and PET-OMATPES, relaxation in each, 11 runs: from 13 s (6 atoms) to 35 s (18 atoms) on 4 vCPUs (AMD EPYC), summing to 4.2 min."]}}